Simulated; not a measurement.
{"material": "CaHf₀.₅Sn₀.₅O₃/La₀.₅Y₀.₅Al₀.₂₅Sc₀.₇₅O₃ on CaHf₀.₅Sn₀.₅O₃(001)", "family": "junctions of perovskite oxides", "design": {"substrate": "CaHf0.5Sn0.5O3", "face": "001", "first": "CaHf0.5Sn0.5O3", "second": "La0.5Y0.5Al0.25Sc0.75O3"}, "junction": "CaHf₀.₅Sn₀.₅O₃/La₀.₅Y₀.₅Al₀.₂₅Sc₀.₇₅O₃ on CaHf₀.₅Sn₀.₅O₃(001)", "structure": "perovskite", "substrate": "CaHf₀.₅Sn₀.₅O₃", "face": "(001)", "method": {"program": "dft", "version": "0.2.0 for most permittivities and relaxations of superlattices", "settings": "PAW at 520 eV. Each layer is relaxed in r²SCAN as a strained bulk crystal. Its band edges are those of a dielectric-dependent hybrid, which is PBE0 with its share of exact exchange set once to the inverse of the layer's electronic permittivity in r²SCAN. r²SCAN adds the shifts from a finer k-mesh and from spin–orbit coupling. The potentials at the atoms of an r²SCAN superlattice line up the two layers, whose middles are held while the interfaces relax, and the barriers are the mean of its two interfaces'."}, "check_against_measurements": {"summary": "The barrier for holes was compared with five measured junctions (Schafranek et al., 2011; Treske et al., 2015; Baniecki et al., 2017; Kim et al., 2019; Hoffmann et al., 2026), which are too few for a verdict. Two of the five are photoemission values that their authors think 0.3 and 0.4 eV too small, and two more junctions were left out since laboratories disagree. Its mean error was 0.58 eV in a value, more than the measured values' mean size of 0.34 eV, and 0.43 eV in a change between two junctions, which beats predicting no change (0.73 eV) only through one of the five. Two barriers calculated as 1.1 eV were measured as 0.16 and 0.30 eV, and one calculated as −0.54 eV as 0.15 eV. HSE06, which hadn't been chosen beforehand, did better on the same five, with 0.37 eV in a value and 0.16 eV in a change. The barrier for electrons did worse than predicting no change, with a mean error of 1.2 eV on six junctions, whose values were derived from valence offsets and gaps, or from tunnelling fits that their authors call underestimates (Kim et al., 2017 and 2019; Cho et al., 2021). Alloys and the gaps are unchecked.", "properties": {"barrier for holes": {"bar": "missed, with too few cases, an error in a change of 0.43 eV, against a bar of 0.35 and 0.73 for predicting no change, and an error in a value of 0.58 eV, against a bar of 0.17", "least_change_taken_as_resolved": "0.75 eV"}}, "failed": {"barrier for electrons": "an error in a change of 0.83 eV, against a bar of 0.13 and 0.27 for predicting no change"}}, "warnings": "An alloy is one small ordered cell, the interfaces are undoped, and the atoms don't vibrate. Whether a layer could be grown, or would relax its strain, separate or take another structure, is untested. Each bulk layer keeps a centre of inversion, so a ferroelectric is calculated unpolarised. The superlattice's free planes can polarise. In five junctions with a titanate, barring their moves in the plane changed the r²SCAN line-up by up to 0.05 eV. Relaxed in the DFT code's r²SCAN, eleven alloys' lattice constants lay from 0.1% below to 0.8% above the interpolated ones, so an alloy's strains can be out by that much. Two B cations in equal amounts are in rock-salt order, whose gap may be far from a random alloy's. The layers share an AO plane at one interface and a BO₂ plane at the other, and the barriers are the mean of the two. Those planes leave no charge even where the cations' valences differ, so any electron gas is left out.", "definitions": "The barrier for electrons is the second layer's conduction edge less the first's, and that for holes is the first's valence edge less the second's. Of the four methods, the last is the result, and the only one that the check against measurements speaks of. The substrate only sets the lattice in the plane. Strain is positive under tension, against a lattice that in an alloy is interpolated linearly between calculated ones.", "barriers_from_the_first_layer_into_the_second_eV": {"r²SCAN": {"electrons": -0.021, "holes": -0.535}, "HSE06": {"electrons": 0.332, "holes": -0.561}, "dielectric-dependent hybrid": {"electrons": 0.243, "holes": -0.726}, "that hybrid with spin–orbit coupling": {"electrons": 0.249, "holes": -0.71}}, "calculated_alignment": "staggered (type II)", "layers": [{"material": "CaHf₀.₅Sn₀.₅O₃", "is_an_ordered_model_of_an_alloy": true, "strains_along_the_cell_vectors_in_the_plane_percent": [0.0, 0.0], "principal_strains_in_the_plane_percent": [0.0, 0.0], "strain_along_the_growth_percent": -0.03, "mean_bonds_A": {"Hf–O": 2.076, "Sn–O": 2.063}, "mean_B_O_B_angles_degrees": {"in the plane": 147.8, "across the plane": 146.3}, "electronic_permittivity_r2scan": 3.94, "share_of_exact_exchange": 0.254, "orbitals_of_the_edges_r2scan": {"valence": {"O 2p": 0.981, "Sn 4d": 0.006}, "conduction": {"O 2s": 0.288, "O 2p": 0.127, "Hf 5s": 0.005, "Hf 6s": 0.105, "Sn 5s": 0.21, "Ca 3s": 0.01, "Ca 4s": 0.254}}, "gap_eV": {"r²SCAN": 5.129, "HSE06": 6.106, "dielectric-dependent hybrid": 6.88, "that hybrid with spin–orbit coupling": 6.857}, "structure_before_relaxing_A": {"symbols": ["O", "O", "O", "O", "O", "O", "O", "O", "O", "O", "O", "O", "Hf", "Sn", "Sn", "Hf", "Ca", "Ca", "Ca", "Ca"], "cell": [[5.617, 0.0, 0.0], [0.0, 5.617, 0.0], [0.0, 0.0, 7.943]], "positions": [[1.263825, 1.544675, -0.198591], [4.072325, 1.263825, 0.198591], [1.544675, 4.353175, -0.198591], [4.353175, 4.072325, 0.198591], [0.280827, 0.0, 1.98575], [2.527673, 2.8085, 1.98575], [1.263825, 1.544675, 4.170091], [4.072325, 1.263825, 3.772909], [1.544675, 4.353175, 4.170091], [4.353175, 4.072325, 3.772909], [-0.280827, 0.0, 5.95725], [3.089327, 2.8085, 5.95725], [0.0, 0.0, 0.0], [2.8085, 2.8085, 0.0], [0.0, 0.0, 3.9715], [2.8085, 2.8085, 3.9715], [2.8085, 0.0, 1.98575], [0.0, 2.8085, 1.98575], [2.8085, 0.0, 5.95725], [0.0, 2.8085, 5.95725]]}, "structure_after_relaxing_A": {"symbols": ["O", "O", "O", "O", "O", "O", "O", "O", "O", "O", "O", "O", "Hf", "Sn", "Sn", "Hf", "Ca", "Ca", "Ca", "Ca"], "cell": [[5.617, 0.0, 0.0], [0.0, 5.617, 0.0], [-0.017745, 0.0, 7.940291]], "positions": [[1.117113, 1.679451, 7.511624], [3.927108, 1.133262, 0.413688], [1.672147, 4.483738, 7.526602], [4.482142, 3.937549, 0.428667], [0.56195, 0.200277, 1.992928], [2.237678, 3.008777, 1.977217], [1.109736, 1.675238, 4.383834], [3.934486, 1.129049, 3.541478], [1.664769, 4.487951, 4.398812], [4.489519, 3.941762, 3.556457], [5.037305, -0.200277, 5.947363], [3.361577, 2.608223, 5.963073], [0.0, 0.0, 0.0], [2.8085, 2.8085, -0.0], [-0.008873, 0.0, 3.970145], [2.799627, 2.8085, 3.970145], [2.862699, -0.25757, 1.972273], [-0.063072, 2.55093, 1.997872], [2.736556, 0.25757, 5.968018], [0.045326, 3.06607, 5.942418]]}}, {"material": "La₀.₅Y₀.₅Al₀.₂₅Sc₀.₇₅O₃", "is_an_ordered_model_of_an_alloy": true, "strains_along_the_cell_vectors_in_the_plane_percent": [0.93, 0.93], "principal_strains_in_the_plane_percent": [0.93, 0.93], "strain_along_the_growth_percent": -0.3, "mean_bonds_A": {"Al–O": 1.961, "Sc–O": 2.099}, "mean_B_O_B_angles_degrees": {"in the plane": 147.8, "across the plane": 145.4}, "electronic_permittivity_r2scan": 4.41, "share_of_exact_exchange": 0.227, "orbitals_of_the_edges_r2scan": {"valence": {"O 2p": 0.975, "La 5p": 0.005, "La 5d": 0.008}, "conduction": {"O 2p": 0.054, "Sc 3d": 0.606, "La 5d": 0.125, "La 4f": 0.19, "Y 4d": 0.02}}, "gap_eV": {"r²SCAN": 4.572, "HSE06": 5.877, "dielectric-dependent hybrid": 6.397, "that hybrid with spin–orbit coupling": 6.396}, "structure_before_relaxing_A": {"symbols": ["O", "O", "O", "O", "O", "O", "O", "O", "O", "O", "O", "O", "Al", "Sc", "Sc", "Sc", "La", "Y", "La", "Y"], "cell": [[5.617, 0.0, 0.0], [0.0, 5.617, 0.0], [0.0, 0.0, 7.827199]], "positions": [[1.263825, 1.544675, -0.195658], [4.072325, 1.263825, 0.195658], [1.544675, 4.353175, -0.195658], [4.353175, 4.072325, 0.195658], [0.280882, 0.0, 1.9568], [2.527618, 2.8085, 1.9568], [1.263825, 1.544675, 4.109257], [4.072325, 1.263825, 3.717942], [1.544675, 4.353175, 4.109257], [4.353175, 4.072325, 3.717942], [-0.280882, 0.0, 5.870399], [3.089382, 2.8085, 5.870399], [0.0, 0.0, 0.0], [2.8085, 2.8085, 0.0], [0.0, 0.0, 3.913599], [2.8085, 2.8085, 3.913599], [2.8085, 0.0, 1.9568], [0.0, 2.8085, 1.9568], [2.8085, 0.0, 5.870399], [0.0, 2.8085, 5.870399]]}, "structure_after_relaxing_A": {"symbols": ["O", "O", "O", "O", "O", "O", "O", "O", "O", "O", "O", "O", "Al", "Sc", "Sc", "Sc", "La", "Y", "La", "Y"], "cell": [[5.617, 0.0, 0.0], [0.0, 5.617, 0.0], [0.053748, -0.075477, 7.847308]], "positions": [[1.130603, 1.552363, 7.433873], [4.074899, 1.134942, 0.367162], [1.59585, 4.406581, 7.480146], [4.540146, 3.98916, 0.413435], [0.501251, 0.240413, 1.855721], [2.161132, 2.903795, 1.951664], [1.111242, 1.689165, 4.431835], [3.940018, 1.064097, 3.537656], [1.73073, 4.477426, 4.309652], [4.559507, 3.852358, 3.415473], [5.169498, -0.31589, 5.991587], [3.509617, 2.637728, 5.895644], [0.0, -0.0, -0.0], [2.8085, 2.8085, -0.0], [0.026874, -0.037739, 3.923654], [2.835374, 2.770761, 3.923654], [2.866679, -0.250582, 1.93067], [-0.047127, 2.49601, 1.873677], [2.804069, 0.175104, 5.916638], [0.100875, 3.045513, 5.973631]]}}], "superlattice": {"thicknesses_A": {"CaHf₀.₅Sn₀.₅O₃": 21.8, "La₀.₅Y₀.₅Al₀.₂₅Sc₀.₇₅O₃": 25.5}, "atoms_held": [1, 3, 6, 8, 11, 14, 17, 20, 23, 26, 29, 31, 34, 36, 39, 42, 45, 48, 51, 53, 56, 59, 63, 66, 70, 73, 76, 79, 82, 85, 89, 92, 95, 98, 102, 105, 108, 111, 115, 118], "structure_before_relaxing_A": {"symbols": ["O", "O", "O", "O", "O", "O", "O", "O", "O", "O", "O", "O", "O", "O", "O", "O", "O", "O", "O", "O", "O", "O", "O", "O", "O", "O", "O", "O", "O", "O", "O", "O", "O", "Hf", "Hf", "Hf", "Sn", "Sn", "Sn", "Sn", "Sn", "Hf", "Hf", "Hf", "Ca", "Ca", "Ca", "Ca", "Ca", "Ca", "Ca", "Ca", "Ca", "Ca", "Ca", "O", "O", "O", "O", "O", "O", "O", "O", "O", "O", "O", "O", "O", "O", "O", "O", "O", "O", "O", "O", "O", "O", "O", "O", "O", "O", "O", "O", "O", "O", "O", "O", "O", "O", "O", "O", "O", "O", "O", "Al", "Al", "Al", "Sc", "Sc", "Sc", "Sc", "Sc", "Sc", "Sc", "Sc", "Sc", "Sc", "La", "La", "La", "Y", "Y", "Y", "La", "La", "La", "La", "Y", "Y", "Y"], "cell": [[5.617, 0.0, 0.0], [0.0, 5.617, 0.0], [0.125882, -0.2453, 47.339551]], "positions": [[1.26074, 1.434151, 46.910884], [1.117113, 1.679451, 7.511624], [1.099368, 1.679451, 15.451915], [3.909363, 1.133262, 8.353979], [3.891618, 1.133262, 16.29427], [1.815774, 4.238438, 46.925862], [1.672147, 4.483738, 7.526602], [1.654402, 4.483738, 15.466893], [4.464397, 3.937549, 8.368958], [4.446652, 3.937549, 16.309249], [0.56195, 0.200277, 1.992928], [0.544205, 0.200277, 9.933219], [0.52646, 0.200277, 17.87351], [2.237678, 3.008777, 1.977217], [2.219933, 3.008777, 9.917508], [2.202188, 3.008777, 17.857799], [1.109736, 1.675238, 4.383834], [1.091991, 1.675238, 12.324125], [1.074246, 1.675238, 20.264416], [3.934486, 1.129049, 3.541478], [3.916741, 1.129049, 11.481769], [3.898996, 1.129049, 19.42206], [1.664769, 4.487951, 4.398812], [1.647024, 4.487951, 12.339103], [1.629279, 4.487951, 20.279394], [4.489519, 3.941762, 3.556457], [4.471774, 3.941762, 11.496748], [4.454029, 3.941762, 19.437039], [5.037305, 5.416723, 5.947363], [5.01956, 5.416723, 13.887654], [3.361577, 2.608223, 5.963073], [3.343832, 2.608223, 13.903364], [3.326087, 2.608223, 21.843655], [0.0, -0.0, 0.0], [5.599255, -0.0, 7.940291], [5.58151, -0.0, 15.880582], [2.790755, 2.8085, 7.940291], [2.77301, 2.8085, 15.880582], [5.608127, -0.0, 3.970145], [5.590382, -0.0, 11.910436], [5.572637, -0.0, 19.850727], [2.799627, 2.8085, 3.970145], [2.781882, 2.8085, 11.910436], [2.764137, 2.8085, 19.850727], [2.862699, 5.35943, 1.972273], [2.844954, 5.35943, 9.912564], [2.827209, 5.35943, 17.852855], [5.553928, 2.55093, 1.997872], [5.536183, 2.55093, 9.938163], [5.518438, 2.55093, 17.878454], [2.736556, 0.25757, 5.968018], [2.718811, 0.25757, 13.908309], [0.045326, 3.06607, 5.942418], [5.644581, 3.06607, 13.882709], [5.626836, 3.06607, 21.823], [1.041493, 1.608971, 23.384192], [1.095241, 1.533494, 31.2315], [1.148989, 1.458017, 39.078808], [4.039537, 1.116073, 24.164789], [4.093285, 1.040596, 32.012097], [4.147033, 0.965119, 39.859405], [4.074899, 1.134942, 0.367162], [1.50674, 4.463189, 23.430465], [1.560488, 4.387712, 31.277773], [1.614236, 4.312235, 39.125081], [4.504784, 3.970291, 24.211062], [4.558532, 3.894814, 32.05837], [4.61228, 3.819337, 39.905678], [4.540146, 3.98916, 0.413435], [0.465889, 0.221544, 25.653348], [0.519637, 0.146067, 33.500656], [0.573385, 0.07059, 41.347964], [2.12577, 2.884926, 25.749291], [2.179518, 2.809449, 33.596599], [2.233266, 2.733972, 41.443907], [1.07588, 1.670296, 28.229462], [1.129628, 1.594819, 36.07677], [1.183376, 1.519342, 43.924078], [3.904656, 1.045228, 27.335283], [3.958404, 0.969751, 35.182591], [4.012152, 0.894274, 43.029899], [1.695368, 4.458557, 28.107279], [1.749116, 4.38308, 35.954587], [1.802864, 4.307603, 43.801895], [4.524145, 3.833489, 27.2131], [4.577893, 3.758012, 35.060408], [4.631641, 3.682535, 42.907716], [5.080388, 5.357718, 21.941906], [5.134136, 5.282241, 29.789214], [5.187884, 5.206764, 37.636522], [5.241632, 5.131287, 45.48383], [3.474255, 2.618859, 29.693271], [3.528003, 2.543382, 37.540579], [3.581751, 2.467905, 45.387887], [5.581638, -0.018869, 23.797627], [5.635386, -0.094346, 31.644935], [5.689134, -0.169823, 39.492243], [2.773138, 2.789631, 23.797627], [2.826886, 2.714154, 31.644935], [2.880634, 2.638677, 39.492243], [2.8085, 2.8085, 0.0], [5.608512, -0.056608, 27.721281], [5.66226, -0.132085, 35.568589], [5.716008, -0.207562, 43.415897], [2.800012, 2.751892, 27.721281], [2.85376, 2.676415, 35.568589], [2.907508, 2.600938, 43.415897], [2.831317, 5.347549, 25.728297], [2.885065, 5.272072, 33.575605], [2.938813, 5.196595, 41.422913], [5.534511, 2.477141, 25.671304], [5.588259, 2.401664, 33.518612], [5.642007, 2.326187, 41.36592], [2.714959, 0.231712, 21.866957], [2.768707, 0.156235, 29.714265], [2.822455, 0.080758, 37.561573], [2.876203, 0.005281, 45.408881], [5.682513, 3.026644, 29.771258], [0.119261, 2.951167, 37.618566], [0.173009, 2.87569, 45.465874]]}, "structure_after_relaxing_A": {"symbols": ["O", "O", "O", "O", "O", "O", "O", "O", "O", "O", "O", "O", "O", "O", "O", "O", "O", "O", "O", "O", "O", "O", "O", "O", "O", "O", "O", "O", "O", "O", "O", "O", "O", "Hf", "Hf", "Hf", "Sn", "Sn", "Sn", "Sn", "Sn", "Hf", "Hf", "Hf", "Ca", "Ca", "Ca", "Ca", "Ca", "Ca", "Ca", "Ca", "Ca", "Ca", "Ca", "O", "O", "O", "O", "O", "O", "O", "O", "O", "O", "O", "O", "O", "O", "O", "O", "O", "O", "O", "O", "O", "O", "O", "O", "O", "O", "O", "O", "O", "O", "O", "O", "O", "O", "O", "O", "O", "O", "O", "Al", "Al", "Al", "Sc", "Sc", "Sc", "Sc", "Sc", "Sc", "Sc", "Sc", "Sc", "Sc", "La", "La", "La", "Y", "Y", "Y", "La", "La", "La", "La", "Y", "Y", "Y"], "cell": [[5.617, 0.0, 0.0], [0.0, 5.617, 0.0], [0.125882, -0.2453, 47.339551]], "positions": [[1.184672, 1.425239, 46.843019], [1.117113, 1.679451, 7.511624], [1.096272, 1.678774, 15.444304], [3.909363, 1.133262, 8.353979], [3.889969, 1.134392, 16.296761], [1.695944, 4.168595, 46.864752], [1.672147, 4.483738, 7.526602], [1.656431, 4.489456, 15.474555], [4.464397, 3.937549, 8.368958], [4.445457, 3.937103, 16.304744], [0.574647, 0.230368, 2.020097], [0.544205, 0.200277, 9.933219], [0.513848, 0.215249, 17.880381], [2.215167, 3.039524, 2.034185], [2.219933, 3.008777, 9.917508], [2.191109, 2.991537, 17.835348], [1.111969, 1.684965, 4.416251], [1.091991, 1.675238, 12.324125], [1.067813, 1.678252, 20.294432], [3.947571, 1.150574, 3.554347], [3.916741, 1.129049, 11.481769], [3.878728, 1.105435, 19.454101], [1.666953, 4.508631, 4.429352], [1.647024, 4.487951, 12.339103], [1.642636, 4.501585, 20.202964], [4.486724, 3.966754, 3.574217], [4.471774, 3.941762, 11.496748], [4.421199, 3.970121, 19.410061], [5.028281, 5.42189, 5.961142], [5.01956, 5.416723, 13.887654], [3.370209, 2.611878, 5.980027], [3.343832, 2.608223, 13.903364], [3.289528, 2.68591, 21.79746], [-0.050677, -0.010605, 0.078615], [5.599255, 0.0, 7.940291], [5.579407, 0.002753, 15.881394], [2.790755, 2.8085, 7.940291], [2.771461, 2.80623, 15.870017], [5.610693, 0.01605, 3.999026], [5.590382, 0.0, 11.910436], [5.568369, -0.00494, 19.866342], [2.793242, 2.819128, 3.982918], [2.781882, 2.8085, 11.910436], [2.757984, 2.797453, 19.822629], [2.86176, 5.347067, 2.046016], [2.844954, 5.35943, 9.912564], [2.819647, 5.347247, 17.840638], [5.569509, 2.583412, 2.038909], [5.536183, 2.55093, 9.938163], [5.514309, 2.558802, 17.872931], [2.736927, 0.270617, 5.988346], [2.718811, 0.25757, 13.908309], [0.041847, 3.074853, 5.959112], [5.644581, 3.06607, 13.882709], [5.604242, 3.021338, 22.03679], [1.135275, 1.515418, 23.445095], [1.095241, 1.533494, 31.2315], [1.144876, 1.455572, 39.075669], [4.088135, 1.133927, 24.134291], [4.093285, 1.040596, 32.012097], [4.143623, 0.953889, 39.843204], [3.831796, 1.023392, 0.383296], [1.533329, 4.461657, 23.488584], [1.560488, 4.387712, 31.277773], [1.614286, 4.304375, 39.113642], [4.497344, 4.000854, 24.193696], [4.558532, 3.894814, 32.05837], [4.613215, 3.807908, 39.886439], [4.512066, 3.892061, 0.451364], [0.46053, 0.213794, 25.684619], [0.519637, 0.146067, 33.500656], [0.574398, 0.049485, 41.312083], [2.134894, 2.880601, 25.757205], [2.179518, 2.809449, 33.596599], [2.235754, 2.725193, 41.428997], [1.07876, 1.670807, 28.235769], [1.129628, 1.594819, 36.07677], [1.203709, 1.474515, 43.871716], [3.904017, 1.044309, 27.341102], [3.958404, 0.969751, 35.182591], [4.025297, 0.886391, 42.978806], [1.697277, 4.456723, 28.113221], [1.749116, 4.38308, 35.954587], [1.778472, 4.263613, 43.783513], [4.528129, 3.829352, 27.212232], [4.577893, 3.758012, 35.060408], [4.637951, 3.655031, 42.868555], [5.110175, 5.412165, 21.889857], [5.13357, 5.281796, 29.794009], [5.187884, 5.206764, 37.636522], [5.181417, 5.093138, 45.374482], [3.477808, 2.619611, 29.696601], [3.528003, 2.543382, 37.540579], [3.609738, 2.424332, 45.382229], [5.62319, -0.029021, 23.822265], [5.635386, -0.094346, 31.644935], [5.686722, -0.17986, 39.472854], [2.762467, 2.77503, 23.803283], [2.826886, 2.714154, 31.644935], [2.881353, 2.631861, 39.482345], [2.806791, 2.807207, 0.075002], [5.610623, -0.054897, 27.727852], [5.66226, -0.132085, 35.568589], [5.713165, -0.233435, 43.347458], [2.804315, 2.754362, 27.72583], [2.85376, 2.676415, 35.568589], [2.928477, 2.589674, 43.402621], [2.837761, 5.355819, 25.7244], [2.885065, 5.272072, 33.575605], [2.934995, 5.18394, 41.396217], [5.541888, 2.481538, 25.673903], [5.588259, 2.401664, 33.518612], [5.648, 2.307505, 41.330386], [2.727546, 0.172113, 21.940453], [2.76964, 0.157973, 29.713598], [2.822455, 0.080758, 37.561573], [2.854587, 0.023542, 45.374865], [5.685632, 3.028363, 29.771319], [0.119261, 2.951167, 37.618566], [0.193763, 2.850628, 45.358722]]}}, "run_times": ["r²SCAN relaxation of a strained layer in the DFT code, 4 runs (20 atoms): 49 to 134 s each on 16 vCPUs (AMD EPYC, Intel Xeon).", "r²SCAN bands and permittivity of a strained layer in the DFT code, 2 runs (20 atoms): 109 to 197 s each on 16 vCPUs (Intel Xeon).", "r²SCAN, HSE06, dielectric-dependent hybrid and spin–orbit levels of a strained layer in the DFT code, 2 runs (20 atoms): 282 to 295 s each on 16 vCPUs (AMD EPYC, Intel Xeon).", "r²SCAN relaxation of the superlattice (120 atoms): 283 s on 16 vCPUs (Intel Xeon)."]}